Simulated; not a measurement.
{"formula": "HgS", "space_group": "P3_221", "property": "phonon-limited carrier mobility", "of": {"carriers": "electrons"}, "method": {"name": "Iterated Boltzmann equation with all phonons and electron–phonon matrix elements in PBEsol at the structure given, dipoles and quadrupoles included, on bands that our own script fitted to HSE06's, with spin–orbit coupling in the bands but not in the permittivities", "program": "ABINIT 10.8.3, and our DFT code for HSE06's bands", "known_error": "It leaves out defects, dopants, polarons and two-phonon scattering, and our tests, in which ten mobilities came out 0.7 to 3.2 times those measured, had no crystal of separate atoms, molecules or chains."}, "notes": ["The conductivity mass is the harmonic mean over three axes.", "Values without an axis are means over directions.", "The acoustic phonons' share is that of the resistivity's mean over directions, on the coarser mesh of wavevectors.", "The remaining notes are on the crystal's structure and ground state.", "The gap in r²SCAN+rVV10 is typically 20 to 30% too narrow, by our tests."], "structure": {"cell": {"a": 4.161, "c": 9.533}, "sites": [["Hg", "3a", 0.277, 0, "2/3"], ["S", "3b", 0.5075, 0, "1/6"]], "relaxed_in": "r²SCAN+rVV10", "starting_structure": "a measured one from the Crystallography Open Database"}, "values": {"drift_mobility_300K_cm2_per_V_s": 47, "drift_mobility_by_axis_300K_cm2_per_V_s": {"a": 38, "c": 64}, "weighted_mobility_300K_cm2_per_V_s": 19, "diffusion_coefficient_300K_cm2_per_s": 1.2, "momentum_relaxation_time_300K_fs": 13, "acoustic_branches_share_of_resistance_to_nearest_5_percent": 15, "conductivity_mass_300K_in_electron_masses": 0.49, "conductivity_mass_by_axis_300K_in_electron_masses": {"a": 0.64, "c": 0.34}, "density_of_states_mass_of_all_valleys_300K_in_electron_masses": 0.54, "effective_density_of_states_300K_1e19_per_cm3": 1.0, "modelled_seebeck_coefficient_at_1e18_per_cm3_300K_microvolt_per_K": -410, "modelled_highest_power_factor_300K_microwatt_per_cm_K2": 3.8, "electronic_permittivity": 7.5, "static_permittivity": 19.8, "highest_phonon_energy_meV": 43}, "measured": ["The measured electronic permittivity is 8.4, along c, by optical measurement below the gap (quoted by Cardona et al., arXiv:1007.2210, 2010).", "The measured electronic permittivity is 6.9, in the basal plane, by optical measurement below the gap (quoted by Cardona et al., arXiv:1007.2210, 2010)."], "ground_state": {"method": "r²SCAN+rVV10", "program": "our DFT code", "energy_above_hull_meV_per_atom": 0, "magnetic_order": "none"}, "notes_on_the_results": {"notes": ["The electrons lie in one valley at Γ. The band's next minimum is 0.36 eV further from the gap, in three valleys at M.", "The permittivities are PBEsol's, with its gap widened by 0.91 eV, as much as HSE06 widens it between PBEsol's edges. 1/ε∞ − 1/ε₀, together with the polar phonons' energy, sets how strongly those of long wavelength scatter. At shorter wavelengths the scattering keeps more of PBEsol's own screening.", "The Seebeck coefficient and the power factor are from a model with these carriers alone, in which the conductivity is a power of the energy, fitted to the Boltzmann equation's solution. The power factor is the highest within the doping that the model covers, at about 3 × 10¹⁹ per cm³. The model leaves out scattering by dopants, screening by their carriers, and phonon drag. In our tests on 19 samples of seven crystals, within the doping that it covers, it gave 0.3 to 1.4 times the measured Seebeck coefficients, and typically 0.8 times. It gave 1.2 to 6 times four measured power factors.", "With PBEsol's own bands (conductivity mass 0.67 mₑ) and electronic permittivity (8.8), the mobility would be about 0.65 times as high. With a third as many wavevectors for the carriers, the mobility is 7% higher. That is for the mean. The coarser mesh gives 41 in the basal plane and 70 along c."]}, "run_times": {"this_property": ["ABINIT, PBEsol search for band valleys with its ground state (6 atoms, bands with spin–orbit coupling): 12 min on 32 vCPUs (Intel Xeon).", "ABINIT, PBEsol DFPT electron–phonon coupling with its ground state and iterative Boltzmann mobilities (6 atoms, 48-point q-mesh, k-meshes up to 56×56×24 near the band edge, bands with spin–orbit coupling): 44 min on 60 vCPUs (Intel Xeon)."]}}